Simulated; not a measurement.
{"formula": "La2ScVO6", "space_group": "P2_1/c", "property": "relaxed structure and formation energy", "method": {"name": "r²SCAN+U (U = 1 eV on V)", "program": "dft", "known_error": "On oxides and halides with a U in our tests, it missed measured formation enthalpies by 0.03 eV per atom and volumes by 1% on average. Its competing phases and elements may have used any of our builds. Put on one zero, their energies agreed within 0.13 meV per atom in nine of ten, but about one magnetic run in fifty ended in another state."}, "notes": ["A learned potential took the relaxation's first steps, and DFT finished it. No distortion of lower symmetry was looked for, except any that an order of spins or orbitals brings, so the crystal may be unstable against one.", "The hull is built from a list of measured and predicted phases of these elements, in the same method. Most of those were relaxed by a learned potential and then loosely by DFT, which in a few left the potential's cell as it was.", "The energies of the metals with a U, and of O₂, F₂ and Cl₂, each have a shift that is fitted to measured formation enthalpies.", "A label such as O1 counts that element's sites, in the structure's order.", "The formation energy is relative to double hcp La, hcp Sc (ferromagnetic in r²SCAN, unlike the real metal; the moments lower that metal by about 40 meV per Sc atom), V's fitted energy and O₂'s fitted energy.", "Our list of phases has no other structure of this formula, so none was compared.", "In our tests on oxides, the gap in r²SCAN with a U missed measured ones by 0.5 eV on average, and was about as often too wide as too narrow.", "r²SCAN+U can choose the wrong magnetic order, or give one to a crystal that really has none."], "caution": "Some of these results are doubtful; see the notes after them.", "values": {"formation_energy_eV_per_atom": -3.588, "energy_above_hull_meV_per_atom": 5, "band_gap_eV": 1.35, "gap_is_direct": false, "least_direct_gap_eV": 1.41, "density_g_per_cm3": 6.12, "volume_Å3_per_atom": 12.75, "magnetic_order": "antiferromagnetic", "kind_of_order_is_decided_in_this_method": true, "net_moment_μB_per_formula_unit": 0.0, "dimensions_of_bonding": 3, "is_polar": false, "nearest_neighbours_Å": {"V–O": 2.0, "Sc–O": 2.08, "La–O": 2.38}, "neighbours": {"La": "8 O at 2.38 to 2.84 Å [2 more O at 3.23 to 3.26 Å]", "Sc": "6 O (2 at 2.08, 2 at 2.09 and 2 at 2.10 Å) [ScO₆ octahedron]", "V": "6 O (2 at 2.00, 2 at 2.01 and 2 at 2.07 Å) [VO₆ octahedron]", "O1": "1 V at 2.07 Å, 1 Sc at 2.08 Å (V–O–Sc 152°) and 2 La at 2.38 and 2.52 Å", "O2": "1 V at 2.00 Å, 1 Sc at 2.10 Å (V–O–Sc 152°) and 3 La (1 at 2.44, 1 at 2.69 and 1 at 2.84 Å)", "O3": "1 V at 2.01 Å, 1 Sc at 2.09 Å (V–O–Sc 152°) and 3 La (1 at 2.44, 1 at 2.70 and 1 at 2.82 Å)"}, "shortest_distances_of_other_pairs_Å": {"La–V": 3.28, "La–Sc": 3.29, "La–La": 3.92, "Sc–V": 3.98}, "lowest_mixture_of_other_formulas": [{"formula": "LaScO3", "space_group": "Pnma", "share_of_atoms": 0.5, "formation_energy_eV_per_atom": -3.921, "structure_is_from": "the Materials Project"}, {"formula": "LaVO3", "space_group": "Pnma", "share_of_atoms": 0.5, "formation_energy_eV_per_atom": -3.264}], "energy_above_that_mixture_meV_per_atom": 5}, "structure": {"cell": {"a": 5.589, "b": 5.654, "c": 9.8, "beta": 124.58}, "sites": [["La", "4e", 0.2582, 0.0412, 0.7506], ["Sc", "2a", 0, 0, 0], ["V", "2d", 0.5, 0, 0.5], ["O", "4e", 0.1644, 0.0233, 0.2508], ["O", "4e", 0.2592, 0.7026, 0.0451], ["O", "4e", 0.3437, 0.2131, 0.0451]], "relaxed_in": "r²SCAN+U (U = 1 eV on V)", "before_relaxation": {"source": "a calculated one from the Alexandria database", "space_group": "P2_1/c", "cell": {"a": 5.631, "b": 5.753, "c": 9.832, "beta": 124.74}, "sites": [["La", "4e", 0.2611, 0.0471, 0.7503], ["Sc", "2a", 0, 0, 0], ["V", "2d", 0.5, 0, 0.5], ["O", "4e", 0.1584, 0.0277, 0.252], ["O", "4e", 0.2574, 0.7025, 0.0488], ["O", "4e", 0.3492, 0.2096, 0.0494]]}}, "notes_on_the_results": {"notes": ["Through its 8 O, La shares faces with 1 Sc and 1 V, edges with 4 La, 2 Sc and 2 V, and corners with 6 La, 1 Sc and 1 V. Through its 6 O, Sc shares faces with 2 La, edges with 4 La, and corners with 2 La and 6 V. Through its 6 O, V shares faces with 2 La, edges with 4 La, and corners with 2 La and 6 Sc.", "Occupations of the d shells' natural orbitals, out of 1 for each spin, with U = 1 eV on V: V, majority 0.98, 0.97, 0.28, 0.22, 0.14 and minority 0.23, 0.20, 0.10, 0.08 × 2.", "The electrons with a U may settle in several states, and this is the lowest that a search found in this cell.", "The band gap is indirect, from the zone-boundary point k = (0.5, 0, 0) to Γ. The least direct gap lies at the zone-boundary point k = (0, 0, 0.5). Here k is in the reciprocal axes of the conventional cell."]}, "run_times": {"relaxation_and_ground_state": ["The learned potential PET-OMat, first guess at the structure, which DFT may not use (20 atoms): 9 s on 4 vCPUs (AMD EPYC).", "r²SCAN+U single point, 7 runs (20 atoms): from 14 s (36 k-points, light settings) to 34 s (36 k-points, spin-polarised, light settings) on 4 vCPUs (AMD EPYC), summing to 3.1 min.", "r²SCAN+U single point, 9 runs (spin-polarised): from 13 s (20 atoms, 36 k-points, light settings) to 39 s (20 atoms, 150 k-points) on 16 vCPUs (AMD EPYC), summing to 4.3 min.", "r²SCAN+U search for the lowest filling of the orbitals, 2 runs (20 atoms, 12 k-points, spin-polarised, light settings): 32 s to 2.7 min each on 4 vCPUs (AMD EPYC).", "r²SCAN+U relaxation (20 atoms, 36 k-points, spin-polarised, 9 steps): 27 s on 16 vCPUs (AMD EPYC).", "r²SCAN+U single point with band energies, 2 runs (20 atoms, 150 k-points, spin-polarised): 42 s (bands at 73 k-points) and 53 s (bands at 143 k-points) on 16 vCPUs (AMD EPYC).", "Together these used 2.1 vCPU-hours."]}}